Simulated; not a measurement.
{"formula": "PbMgCrCl6", "space_group": "Cc", "property": "magnetic ground state among collinear orders", "method": {"name": "r²SCAN+U+rVV10 (U = 1 eV on Cr)", "program": "dft", "known_error": "On oxides and halides with a U in our tests, it told rightly whether a magnet has a net moment or is an antiferromagnet in 158 of 184, missed measured ordered moments by 0.3 μB on average, and gave an order to 10 of 11 that really have none. Its competing phases and elements may have used any of our builds. Put on one zero, their energies agreed within 0.13 meV per atom in nine of ten, but about one magnetic run in fifty ended in another state."}, "notes": ["The moments are spins alone, and a site's is that within a sphere whose radius is about 0.4 of its atom's shortest bond.", "The values with spin–orbit coupling rest on a further run, with no atom moved and the spins started along c. All the others leave it out.", "In our tests on five chlorides and bromides, the gap in r²SCAN with a U was up to 1.5 eV too narrow.", "With spin–orbit coupling a gap in r²SCAN+U+rVV10 is usually too narrow, so it needn't be nearer the real one than the gap without.", "With a U, an order of the d orbitals can distort a crystal far more than it really does."], "caution": "Some of these results are doubtful; see the notes after them.", "structure": {"cell": {"a": 6.352, "b": 11.407, "c": 12.388, "beta": 91.55}, "sites": [["Pb", "4a", 0, 0.0032, 0], ["Mg", "4a", 0.008, 0.3353, 0.7489], ["Cr", "4a", 0.0077, 0.335, 0.2487], ["Cl", "4a", 0.1388, 0.4869, 0.6237], ["Cl", "4a", 0.179, 0.1926, 0.1372], ["Cl", "4a", 0.1861, 0.1799, 0.6399], ["Cl", "4a", 0.3152, 0.3255, 0.8729], ["Cl", "4a", 0.3194, 0.3148, 0.3642], ["Cl", "4a", 0.3671, 0.005, 0.8528]], "relaxed_in": "r²SCAN+U+rVV10 (U = 1 eV on Cr)", "starting_structure": "a calculated one from the Alexandria database"}, "values": {"magnetic_order": "ferromagnetic", "kind_of_order_is_decided_in_this_method": false, "net_moment_μB_per_formula_unit": 4.0, "magnetisation_T": 0.21, "site_moments_μB": {"Cr": 3.45}, "with_spin_orbit": {"sizes_of_spin_moments_μB": {"Cr": 3.45}, "net_spin_moment_μB_per_formula_unit": 4.0}, "without_it_on_the_same_k_points": {"sizes_of_spin_moments_μB": {"Cr": 3.45}, "net_spin_moment_μB_per_formula_unit": 4.0}, "list_of_orders": [{"order": "parallel spins", "energy_meV_per_magnetic_atom": 0}, {"order": "spins opposed in none of the Cr–Cr pairs at 6.35 Å, none at 6.53 Å, half at 7.15 Å and half at 7.25 Å", "energy_meV_per_magnetic_atom": 0.0}, {"order": "spins opposed in none of the Cr–Cr pairs at 6.35 Å, none at 6.53 Å, all at 7.15 Å and all at 7.25 Å", "energy_meV_per_magnetic_atom": 0.1}, {"order": "spins opposed in all of the Cr–Cr pairs at 6.35 Å, half at 6.53 Å, half at 7.15 Å and all at 7.25 Å", "energy_meV_per_magnetic_atom": 0.3}]}, "ground_state": {"method": "r²SCAN+U+rVV10", "program": "dft", "energy_above_hull_meV_per_atom": 34}, "notes_on_the_results": {"notes": ["By their coarse meshes of k-points, the list's energies can be several meV off.", "The lowest orders that were compared lie within 1 meV per magnetic atom of each other, so in this method the crystal would order only below about 10 K, if at all, unless other pairs of spins couple more strongly.", "The crystal's relaxation began in space group P-31c with 18 atoms in the primitive cell, and didn't keep that symmetry.", "The magnetic order is undecided, since the lowest states are too close to rank with confidence. One of them has opposed spins and no net moment, and the values are for another.", "This is the lowest state found from 12 collinear starts. The list's distances and energies, per Cr, are from rougher runs with fewer k-points, on the structure relaxed from parallel spins. The gap depends on the order: in r²SCAN+U+rVV10 and on the same k-points, another state, with opposed spins and no net moment, has a gap that is 0.07 eV wider. The list leaves out further states, from +0.4 up.", "The electrons with a U may settle in several states, and this is the lowest that a search found in this cell. The orbitals with a U have less symmetry than the starting structure, and the atoms were free to follow. A run that starts from free atoms' orbitals, with high parallel spins, ends instead in a metal. That lies 20 meV per atom above the lowest state that a search of the orbitals finds, with both on a starting guess that a learned potential had relaxed and DFT hadn't."]}}